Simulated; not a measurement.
{"formula": "CoRhPd", "space_group": "Cmcm", "property": "relaxed structure and formation energy", "method": {"name": "r²SCAN", "program": "dft", "known_error": "On magnetic metals in our tests, it missed measured formation enthalpies by 0.08 eV per atom and volumes by 2% on average. Its competing phases and elements may have used any of our builds. Put on one zero, their energies agreed within 0.13 meV per atom in nine of ten, but about one magnetic run in fifty ended in another state."}, "notes": ["A learned potential took the relaxation's first steps, and DFT finished it. No distortion of lower symmetry was looked for, except any that an order of spins or orbitals brings, so the crystal may be unstable against one.", "The hull is built from a list of measured and predicted phases of these elements, in the same method. Most of those were relaxed by a learned potential and then loosely by DFT, which in a few left the potential's cell as it was.", "In our tests the cohesive energies of 22 transition metals missed by 0.4 eV per atom on average, and a compound carries its elements' errors in proportion.", "The states at the Fermi level are averaged over about 0.1 eV.", "Our list of phases has no other structure of this formula, so none was compared.", "r²SCAN puts the magnetic metals Cr, Fe and Co too low in energy beside many of their compounds, so one that has been made can seem unstable, most of all where that element is among its competing phases. In our tests, the formation energies of CoSb, Co₂P, Zr₂Co, HfCo₂, FeGe, FeSi and Cr₃Si lay about 0.1 to 0.2 eV per atom above measured ones, but those of Pt's alloys with Cr or Fe (CrPt₃, FePt, FePt₃ and Fe₃Pt) lay about as far below.", "The calculation leaves out spin–orbit coupling, which is strong on Rh, and can change or remove the moments, and with them the order and any gap.", "r²SCAN can give a metal moments that are too large, or that the real one lacks, and can choose the wrong order."], "caution": "Some of these results are doubtful; see the notes after them.", "structure": {"cell": {"a": 2.68, "b": 15.226, "c": 3.955}, "sites": [["Co", "4c", 0, 0.0401, 0.25], ["Rh", "4c", 0, 0.3946, 0.25], ["Pd", "4c", 0, 0.205, 0.25]], "relaxed_in": "r²SCAN", "before_relaxation": {"source": "a calculated one from the Alexandria database", "space_group": "Cmcm", "cell": {"a": 2.698, "b": 15.287, "c": 4.007}, "sites": [["Co", "4c", 0, 0.04, 0.25], ["Rh", "4c", 0, 0.3943, 0.25], ["Pd", "4c", 0, 0.2049, 0.25]]}}, "values": {"formation_energy_eV_per_atom": -0.003, "energy_above_hull_meV_per_atom": 20, "cohesive_energy_eV_per_atom": 4.76, "band_gap_eV": 0.0, "states_at_fermi_level_per_eV_per_atom": 0.67, "unenhanced_sommerfeld_coefficient_mJ_per_K2_per_mol_of_atoms": 1.59, "density_g_per_cm3": 11.04, "volume_Å3_per_atom": 13.45, "magnetic_order": "ferromagnetic", "kind_of_order_is_decided_in_this_method": false, "net_moment_μB_per_formula_unit": 3.47, "dimensions_of_bonding": 3, "is_polar": false, "nearest_neighbours_Å": {"Co–Co": 2.32, "Co–Pd": 2.51, "Co–Rh": 2.59}, "neighbours": {"Co": "4 Co (2 at 2.32 and 2 at 2.68 Å), 1 Pd at 2.51 Å and 6 Rh at 2.59 Å", "Rh": "6 Co at 2.59 Å, 2 Rh at 2.68 Å and 5 Pd (4 at 2.83 and 1 at 2.89 Å)", "Pd": "1 Co at 2.51 Å, 6 Pd (2 at 2.68 and 4 at 2.75 Å) and 5 Rh (4 at 2.83 and 1 at 2.89 Å) [cuboctahedron]"}, "lowest_mixture_of_other_formulas": [{"formula": "Co7Rh6", "space_group": "R-3m", "share_of_atoms": 0.542, "formation_energy_eV_per_atom": -0.029, "structure_is_from": "our own calculations"}, {"formula": "CoPd8", "space_group": "I4/mmm", "share_of_atoms": 0.375, "formation_energy_eV_per_atom": -0.021, "structure_is_from": "OQMD"}, {"formula": "Rh", "share_of_atoms": 0.083}], "energy_above_that_mixture_meV_per_atom": 20}, "notes_on_the_results": {"notes": ["The formation energy is relative to ferromagnetic fcc Co (lower in r²SCAN than its usual form), fcc Rh and fcc Pd (ferromagnetic in r²SCAN, unlike the real metal; the moments lower that metal by about 10 meV per Pd atom).", "The magnetic order is undecided, since the lowest states are too close to rank with confidence."]}, "run_times": {"relaxation_and_ground_state": ["The learned potential PET-OMat, first guess at the structure, which DFT may not use (6 atoms): 11 s on 4 vCPUs (AMD EPYC).", "r²SCAN single point, 13 runs (6 atoms): from 11 s (560 k-points, light settings) to 41 s (1,188 k-points, spin-polarised) on 4 vCPUs (Intel Xeon), summing to 5.8 min.", "r²SCAN single point, 14 runs (spin-polarised): from 11 s (12 atoms, 270 k-points, light settings) to 1.8 min (12 atoms, 280 k-points, light settings) on 16 vCPUs (Intel Xeon), summing to 9.6 min.", "r²SCAN relaxation, 6 runs (spin-polarised): from 23 s (12 atoms, 594 k-points, 4 steps) to 2.7 min (12 atoms, 252 k-points, 20 steps) on 16 vCPUs (Intel Xeon), summing to 5.9 min.", "r²SCAN single point (12 atoms, 280 k-points, spin-polarised, light settings): 40 s on 16 vCPUs (Intel Xeon).", "r²SCAN single point with band energies (6 atoms, 1,188 k-points, bands at 432 k-points, spin-polarised): 1.8 min on 16 vCPUs (Intel Xeon).", "Together these used 5.2 vCPU-hours."]}}